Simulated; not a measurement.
{"formula": "SrInI3", "space_group": "Cmcm", "property": "spin–orbit splittings at the band edges", "method": {"name": "r²SCAN with spin–orbit coupling", "program": "dft", "known_error": "In our tests on 11 semiconductors with no atom heavier than tellurium, r²SCAN's split-off energies were typically 5% under the measured ones (in Carrier and Wei, arXiv:cond-mat/0403409), while its gaps are usually too narrow, and its spin splittings have had only one test against measurement (Sakano et al., arXiv:1205.3005)."}, "notes": ["The bands, and so the gap, were made self-consistent with spin–orbit coupling, with no atom moved.", "The crystal has an inversion, which with time reversal keeps every level twofold, so no band's spins are split.", "Coordinates of k are in the reciprocal axes of the conventional cell.", "The remaining notes are on the crystal's structure and ground state.", "The gap of a halide in r²SCAN+rVV10 is typically 25 to 35% too narrow, by our tests.", "With spin–orbit coupling a gap in r²SCAN+rVV10 is usually too narrow, so it needn't be nearer the real one than the gap without."], "values": {"r²SCAN_gap_without_the_coupling_eV": 3.14, "r²SCAN_gap_with_the_coupling_eV": 3.03, "valence_top_at": "Γ", "conduction_bottom_at": "zone-boundary point k = (0, 1, 0)", "valence_spin_splitting_meV": 0, "valence_spin_splitting_coefficient_α_eV_Å": 0, "conduction_spin_splitting_meV": 0, "conduction_spin_splitting_coefficient_α_eV_Å": 0}, "structure": {"cell": {"a": 4.707, "b": 15.04, "c": 11.833}, "sites": [["Sr", "4a", 0, 0, 0], ["In", "4c", 0, 0.2509, 0.25], ["I", "4c", 0, 0.9131, 0.25], ["I", "8f", 0, 0.3568, 0.5599]], "relaxed_in": "r²SCAN+rVV10", "starting_structure": "a calculated one from the Alexandria database"}, "ground_state": {"method": "r²SCAN+rVV10", "program": "dft", "energy_above_hull_meV_per_atom": 24, "magnetic_order": "none"}, "notes_on_the_results": {"notes": ["Without the coupling, neither edge is a threefold level that lies clear of the other bands, so no split-off energy is given."]}, "run_times": {"this_property": ["r²SCAN single point, 2 runs (10 atoms): 4 s (24 k-points) and 8 s (96 k-points) on 4 vCPUs (AMD EPYC).", "r²SCAN single point with band energies, 2 runs (10 atoms, 24 k-points): 5 s (bands at 8 k-points) and 12 s (bands at 49 k-points) on 4 vCPUs (AMD EPYC).", "r²SCAN+SOC single point with band energies (10 atoms, 24 k-points, with a search for the band edges over many further k-points): 21 s on 16 vCPUs (Intel Xeon).", "Together these used 7.5 vCPU-minutes."]}}